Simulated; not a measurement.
{"formula": "Ca3Ru2O7", "space_group": "Cmc2_1", "property": "shifts of the vibrations at Γ with pressure", "method": {"name": "harmonic modes at Γ, from force constants by displacements in r²SCAN, in cells with 2% less and more volume, with the shape and atoms relaxed, in the same magnetic order", "program": "The DFT code, with our own scripts for the modes and their slopes", "known_error": "In our only test on a metal, Sb, the slope was nearly twice the measured one, while in 14 insulators without moments, half of 62 measured slopes, all under 10 cm⁻¹ per GPa, were met within 0.4."}, "notes": ["A Grüneisen parameter is −d ln ν/d ln V, and a slope is that times the frequency over the bulk modulus, both at zero pressure and 0 K.", "A line whose frequency is imaginary or zero is given no shift.", "In our tests, two codes' Grüneisen parameters differed by up to 0.15 for lines above 170 cm⁻¹, and mostly by up to 0.4 for those from 90 to 150, and none under 90 was compared. For a line near 90 cm⁻¹ that pressure softens fast, they were −5.9 and −4.4.", "A negative frequency is an imaginary one.", "The k-points can move a metal's low modes far: in our tests a denser mesh raised one by half in one metal, and made a large imaginary one real in another.", "The remaining notes are on the crystal's structure and ground state.", "Without a U, r²SCAN can turn an insulating oxide or halide with moments into a metal.", "r²SCAN can give a metal moments that are too large, or that the real one lacks, and can choose the wrong order."], "caution": "Some of these results are doubtful; see the notes after them.", "values": {"highest_mode_slope_cm-1_per_GPa": null, "highest_mode_gruneisen_parameter": null, "least_gruneisen_parameter_of_modes_from_50_cm-1": null, "modes": [{"frequency_cm-1": -399, "symmetry": "A2", "allowed_in": "Raman", "gruneisen_parameter": null, "slope_cm-1_per_GPa": null, "kinetic_energy_and_motion": "O 99%; stretches Ru–O"}, {"frequency_cm-1": 101, "symmetry": "A2", "allowed_in": "Raman", "gruneisen_parameter": null, "slope_cm-1_per_GPa": null, "kinetic_energy_and_motion": "Ru 54%, O 28%, Ca 19%"}, {"frequency_cm-1": 106, "symmetry": "B1", "allowed_in": "Raman and infrared", "gruneisen_parameter": null, "slope_cm-1_per_GPa": null, "kinetic_energy_and_motion": "Ru 54%, O 25%, Ca 21%"}, {"frequency_cm-1": 142, "symmetry": "A1", "allowed_in": "Raman and infrared", "gruneisen_parameter": null, "slope_cm-1_per_GPa": null, "kinetic_energy_and_motion": "Ca 73%"}, {"frequency_cm-1": 147, "symmetry": "B2", "allowed_in": "Raman and infrared", "gruneisen_parameter": null, "slope_cm-1_per_GPa": null, "kinetic_energy_and_motion": "Ca 85%"}, {"frequency_cm-1": 152, "symmetry": "A1", "allowed_in": "Raman and infrared", "gruneisen_parameter": null, "slope_cm-1_per_GPa": null, "kinetic_energy_and_motion": "Ca 70%, Ru 17%"}, {"frequency_cm-1": 161, "symmetry": "A2", "allowed_in": "Raman", "gruneisen_parameter": null, "slope_cm-1_per_GPa": null, "kinetic_energy_and_motion": "Ca 76%"}, {"frequency_cm-1": 164, "symmetry": "B2", "allowed_in": "Raman and infrared", "gruneisen_parameter": null, "slope_cm-1_per_GPa": null, "kinetic_energy_and_motion": "Ca 47%, Ru 32%, O 21%"}, {"frequency_cm-1": 173, "symmetry": "A1", "allowed_in": "Raman and infrared", "gruneisen_parameter": null, "slope_cm-1_per_GPa": null, "kinetic_energy_and_motion": "O 68%, Ca 31%"}, {"frequency_cm-1": 176, "symmetry": "A2", "allowed_in": "Raman", "gruneisen_parameter": null, "slope_cm-1_per_GPa": null, "kinetic_energy_and_motion": "Ca 74%, Ru 23%"}, {"frequency_cm-1": 178, "symmetry": "B1", "allowed_in": "Raman and infrared", "gruneisen_parameter": null, "slope_cm-1_per_GPa": null, "kinetic_energy_and_motion": "O 46%, Ca 41%"}, {"frequency_cm-1": 185, "symmetry": "B2", "allowed_in": "Raman and infrared", "gruneisen_parameter": null, "slope_cm-1_per_GPa": null, "kinetic_energy_and_motion": "Ca 55%, O 30%, Ru 15%"}, {"frequency_cm-1": 195, "symmetry": "A2", "allowed_in": "Raman", "gruneisen_parameter": null, "slope_cm-1_per_GPa": null, "kinetic_energy_and_motion": "Ru 52%, Ca 33%, O 15%"}, {"frequency_cm-1": 198, "symmetry": "B1", "allowed_in": "Raman and infrared", "gruneisen_parameter": null, "slope_cm-1_per_GPa": null, "kinetic_energy_and_motion": "Ca 68%, Ru 18%"}, {"frequency_cm-1": 199, "symmetry": "A1", "allowed_in": "Raman and infrared", "gruneisen_parameter": null, "slope_cm-1_per_GPa": null, "kinetic_energy_and_motion": "Ru 59%, O 30%"}, {"frequency_cm-1": 210, "symmetry": "B2", "allowed_in": "Raman and infrared", "gruneisen_parameter": null, "slope_cm-1_per_GPa": null, "kinetic_energy_and_motion": "Ca 49%, O 44%"}, {"frequency_cm-1": 214, "symmetry": "A2", "allowed_in": "Raman", "gruneisen_parameter": null, "slope_cm-1_per_GPa": null, "kinetic_energy_and_motion": "Ca 72%, Ru 19%"}, {"frequency_cm-1": 215, "symmetry": "A1", "allowed_in": "Raman and infrared", "gruneisen_parameter": null, "slope_cm-1_per_GPa": null, "kinetic_energy_and_motion": "Ca 62%, Ru 33%"}, {"frequency_cm-1": 217, "symmetry": "B2", "allowed_in": "Raman and infrared", "gruneisen_parameter": null, "slope_cm-1_per_GPa": null, "kinetic_energy_and_motion": "Ca 61%, O 21%, Ru 18%"}, {"frequency_cm-1": 217, "symmetry": "B1", "allowed_in": "Raman and infrared", "gruneisen_parameter": null, "slope_cm-1_per_GPa": null, "kinetic_energy_and_motion": "Ca 52%, O 47%"}, {"frequency_cm-1": 224, "symmetry": "B1", "allowed_in": "Raman and infrared", "gruneisen_parameter": null, "slope_cm-1_per_GPa": null, "kinetic_energy_and_motion": "Ca 64%, Ru 28%"}, {"frequency_cm-1": 225, "symmetry": "B2", "allowed_in": "Raman and infrared", "gruneisen_parameter": null, "slope_cm-1_per_GPa": null, "kinetic_energy_and_motion": "O 44%, Ca 34%, Ru 22%"}, {"frequency_cm-1": 233, "symmetry": "A1", "allowed_in": "Raman and infrared", "gruneisen_parameter": null, "slope_cm-1_per_GPa": null, "kinetic_energy_and_motion": "Ca 62%, O 31%"}, {"frequency_cm-1": 234, "symmetry": "A2", "allowed_in": "Raman", "gruneisen_parameter": null, "slope_cm-1_per_GPa": null, "kinetic_energy_and_motion": "O 62%, Ca 20%, Ru 17%"}, {"frequency_cm-1": 242, "symmetry": "B1", "allowed_in": "Raman and infrared", "gruneisen_parameter": null, "slope_cm-1_per_GPa": null, "kinetic_energy_and_motion": "Ca 55%, O 33%"}, {"frequency_cm-1": 247, "symmetry": "A1", "allowed_in": "Raman and infrared", "gruneisen_parameter": null, "slope_cm-1_per_GPa": null, "kinetic_energy_and_motion": "O 75%, Ca 24%"}, {"frequency_cm-1": 255, "symmetry": "A2", "allowed_in": "Raman", "gruneisen_parameter": null, "slope_cm-1_per_GPa": null, "kinetic_energy_and_motion": "Ca 44%, O 42%"}, {"frequency_cm-1": 259, "symmetry": "A2", "allowed_in": "Raman", "gruneisen_parameter": null, "slope_cm-1_per_GPa": null, "kinetic_energy_and_motion": "O 59%, Ca 24%, Ru 18%"}, {"frequency_cm-1": 267, "symmetry": "B2", "allowed_in": "Raman and infrared", "gruneisen_parameter": null, "slope_cm-1_per_GPa": null, "kinetic_energy_and_motion": "Ca 40%, Ru 39%, O 21%"}, {"frequency_cm-1": 269, "symmetry": "B1", "allowed_in": "Raman and infrared", "gruneisen_parameter": null, "slope_cm-1_per_GPa": null, "kinetic_energy_and_motion": "O 64%, Ru 26%"}, {"frequency_cm-1": 270, "symmetry": "A1", "allowed_in": "Raman and infrared", "gruneisen_parameter": null, "slope_cm-1_per_GPa": null, "kinetic_energy_and_motion": "O 44%, Ca 42%"}, {"frequency_cm-1": 280, "symmetry": "B2", "allowed_in": "Raman and infrared", "gruneisen_parameter": null, "slope_cm-1_per_GPa": null, "kinetic_energy_and_motion": "O 41%, Ru 34%, Ca 26%"}, {"frequency_cm-1": 282, "symmetry": "B2", "allowed_in": "Raman and infrared", "gruneisen_parameter": null, "slope_cm-1_per_GPa": null, "kinetic_energy_and_motion": "O 90%"}, {"frequency_cm-1": 283, "symmetry": "A1", "allowed_in": "Raman and infrared", "gruneisen_parameter": null, "slope_cm-1_per_GPa": null, "kinetic_energy_and_motion": "O 51%, Ca 35%"}, {"frequency_cm-1": 295, "symmetry": "B1", "allowed_in": "Raman and infrared", "gruneisen_parameter": null, "slope_cm-1_per_GPa": null, "kinetic_energy_and_motion": "O 70%, Ca 21%"}, {"frequency_cm-1": 304, "symmetry": "A1", "allowed_in": "Raman and infrared", "gruneisen_parameter": null, "slope_cm-1_per_GPa": null, "kinetic_energy_and_motion": "O 58%, Ca 26%, Ru 16%"}, {"frequency_cm-1": 304, "symmetry": "B2", "allowed_in": "Raman and infrared", "gruneisen_parameter": null, "slope_cm-1_per_GPa": null, "kinetic_energy_and_motion": "O 39%, Ca 36%, Ru 26%"}, {"frequency_cm-1": 311, "symmetry": "A2", "allowed_in": "Raman", "gruneisen_parameter": null, "slope_cm-1_per_GPa": null, "kinetic_energy_and_motion": "Ru 41%, O 41%, Ca 18%"}, {"frequency_cm-1": 311, "symmetry": "B1", "allowed_in": "Raman and infrared", "gruneisen_parameter": null, "slope_cm-1_per_GPa": null, "kinetic_energy_and_motion": "O 39%, Ru 37%, Ca 25%"}, {"frequency_cm-1": 322, "symmetry": "B1", "allowed_in": "Raman and infrared", "gruneisen_parameter": null, "slope_cm-1_per_GPa": null, "kinetic_energy_and_motion": "O 73%, Ru 21%"}, {"frequency_cm-1": 325, "symmetry": "A1", "allowed_in": "Raman and infrared", "gruneisen_parameter": null, "slope_cm-1_per_GPa": null, "kinetic_energy_and_motion": "O 63%, Ru 28%"}, {"frequency_cm-1": 329, "symmetry": "A2", "allowed_in": "Raman", "gruneisen_parameter": null, "slope_cm-1_per_GPa": null, "kinetic_energy_and_motion": "O 78%, Ru 21%"}, {"frequency_cm-1": 340, "symmetry": "B2", "allowed_in": "Raman and infrared", "gruneisen_parameter": null, "slope_cm-1_per_GPa": null, "kinetic_energy_and_motion": "O 87%"}, {"frequency_cm-1": 343, "symmetry": "A1", "allowed_in": "Raman and infrared", "gruneisen_parameter": null, "slope_cm-1_per_GPa": null, "kinetic_energy_and_motion": "O 81%"}, {"frequency_cm-1": 371, "symmetry": "A2", "allowed_in": "Raman", "gruneisen_parameter": null, "slope_cm-1_per_GPa": null, "kinetic_energy_and_motion": "O 90%"}, {"frequency_cm-1": 372, "symmetry": "B2", "allowed_in": "Raman and infrared", "gruneisen_parameter": null, "slope_cm-1_per_GPa": null, "kinetic_energy_and_motion": "O 72%, Ru 21%"}, {"frequency_cm-1": 379, "symmetry": "A2", "allowed_in": "Raman", "gruneisen_parameter": null, "slope_cm-1_per_GPa": null, "kinetic_energy_and_motion": "O 89%"}, {"frequency_cm-1": 382, "symmetry": "B2", "allowed_in": "Raman and infrared", "gruneisen_parameter": null, "slope_cm-1_per_GPa": null, "kinetic_energy_and_motion": "O 83%"}, {"frequency_cm-1": 391, "symmetry": "A1", "allowed_in": "Raman and infrared", "gruneisen_parameter": null, "slope_cm-1_per_GPa": null, "kinetic_energy_and_motion": "O 88%"}, {"frequency_cm-1": 391, "symmetry": "B1", "allowed_in": "Raman and infrared", "gruneisen_parameter": null, "slope_cm-1_per_GPa": null, "kinetic_energy_and_motion": "O 90%"}, {"frequency_cm-1": 404, "symmetry": "A2", "allowed_in": "Raman", "gruneisen_parameter": null, "slope_cm-1_per_GPa": null, "kinetic_energy_and_motion": "O 95%"}, {"frequency_cm-1": 404, "symmetry": "A1", "allowed_in": "Raman and infrared", "gruneisen_parameter": null, "slope_cm-1_per_GPa": null, "kinetic_energy_and_motion": "O 88%"}, {"frequency_cm-1": 406, "symmetry": "B2", "allowed_in": "Raman and infrared", "gruneisen_parameter": null, "slope_cm-1_per_GPa": null, "kinetic_energy_and_motion": "O 98%"}, {"frequency_cm-1": 410, "symmetry": "B2", "allowed_in": "Raman and infrared", "gruneisen_parameter": null, "slope_cm-1_per_GPa": null, "kinetic_energy_and_motion": "O 91%"}, {"frequency_cm-1": 417, "symmetry": "B1", "allowed_in": "Raman and infrared", "gruneisen_parameter": null, "slope_cm-1_per_GPa": null, "kinetic_energy_and_motion": "O 86%"}, {"frequency_cm-1": 427, "symmetry": "B2", "allowed_in": "Raman and infrared", "gruneisen_parameter": null, "slope_cm-1_per_GPa": null, "kinetic_energy_and_motion": "O 90%"}, {"frequency_cm-1": 456, "symmetry": "A1", "allowed_in": "Raman and infrared", "gruneisen_parameter": null, "slope_cm-1_per_GPa": null, "kinetic_energy_and_motion": "O 86%"}, {"frequency_cm-1": 488, "symmetry": "B1", "allowed_in": "Raman and infrared", "gruneisen_parameter": null, "slope_cm-1_per_GPa": null, "kinetic_energy_and_motion": "O 91%; stretches Ru–O"}, {"frequency_cm-1": 492, "symmetry": "A1", "allowed_in": "Raman and infrared", "gruneisen_parameter": null, "slope_cm-1_per_GPa": null, "kinetic_energy_and_motion": "O 100%; stretches Ru–O"}, {"frequency_cm-1": 520, "symmetry": "A2", "allowed_in": "Raman", "gruneisen_parameter": null, "slope_cm-1_per_GPa": null, "kinetic_energy_and_motion": "O 90%; stretches Ru–O"}, {"frequency_cm-1": 532, "symmetry": "B1", "allowed_in": "Raman and infrared", "gruneisen_parameter": null, "slope_cm-1_per_GPa": null, "kinetic_energy_and_motion": "O 93%; stretches Ru–O"}, {"frequency_cm-1": 538, "symmetry": "B2", "allowed_in": "Raman and infrared", "gruneisen_parameter": null, "slope_cm-1_per_GPa": null, "kinetic_energy_and_motion": "O 97%; stretches Ru–O"}, {"frequency_cm-1": 547, "symmetry": "A2", "allowed_in": "Raman", "gruneisen_parameter": null, "slope_cm-1_per_GPa": null, "kinetic_energy_and_motion": "O 94%; stretches Ru–O"}, {"frequency_cm-1": 559, "symmetry": "B2", "allowed_in": "Raman and infrared", "gruneisen_parameter": null, "slope_cm-1_per_GPa": null, "kinetic_energy_and_motion": "O 94%; stretches Ru–O"}, {"frequency_cm-1": 563, "symmetry": "A1", "allowed_in": "Raman and infrared", "gruneisen_parameter": null, "slope_cm-1_per_GPa": null, "kinetic_energy_and_motion": "O 94%; stretches Ru–O"}, {"frequency_cm-1": 568, "symmetry": "B1", "allowed_in": "Raman and infrared", "gruneisen_parameter": null, "slope_cm-1_per_GPa": null, "kinetic_energy_and_motion": "O 95%; stretches Ru–O"}, {"frequency_cm-1": 615, "symmetry": "B1", "allowed_in": "Raman and infrared", "gruneisen_parameter": null, "slope_cm-1_per_GPa": null, "kinetic_energy_and_motion": "O 100%; stretches Ru–O"}, {"frequency_cm-1": 622, "symmetry": "A2", "allowed_in": "Raman", "gruneisen_parameter": null, "slope_cm-1_per_GPa": null, "kinetic_energy_and_motion": "O 98%; stretches Ru–O"}, {"frequency_cm-1": 629, "symmetry": "A1", "allowed_in": "Raman and infrared", "gruneisen_parameter": null, "slope_cm-1_per_GPa": null, "kinetic_energy_and_motion": "O 89%; stretches Ru–O"}], "bulk_modulus_GPa": 166, "percent_change_of_axes_for_1_percent_of_volume": {"a": 0.3, "b": 0.39, "c": 0.31}}, "structure": {"cell": {"a": 19.454, "b": 5.374, "c": 5.548}, "sites": [["Ca", "4a", 0, 0.2338, 0], ["Ca", "8b", 0.1884, 0.2431, 0.1151], ["Ru", "8b", 0.0988, 0.2526, 0.5595], ["O", "4a", 0, 0.338, 0.5803], ["O", "8b", 0.0806, 0.0519, 0.2602], ["O", "8b", 0.1169, 0.4504, 0.8542], ["O", "8b", 0.1987, 0.1794, 0.5382]], "relaxed_in": "r²SCAN", "starting_structure": "a calculated one from the Materials Project"}, "ground_state": {"method": "r²SCAN", "program": "dft", "energy_above_hull_meV_per_atom": 8, "magnetic_order": "ferromagnetic", "kind_of_order_is_decided_in_this_method": false}, "notes_on_the_results": {"notes": ["In frozen waves, with the same functional and other k-points, the mode nearest to the one at 399i cm⁻¹ lies at 101, so that frequency is doubtful.", "If it's really a metal, free electrons largely hide the infrared lines.", "An imaginary frequency means that in r²SCAN the crystal would distort along that vibration. Moving the atoms along the vibration at 399i cm⁻¹ would lower the space group to P2_1.", "No shift counts as a value, since the structure is unstable as calculated.", "A separate calculation of its harmonic spectrum, by frozen waves, found no imaginary mode at its own wavevectors. r²SCAN can invent an imaginary mode in a magnetic metal: in our test it gave a stable ferromagnet (hcp Co) a large one, in two programs.", "The remaining notes are on the crystal's structure and ground state.", "Learned potentials relaxed some other structures of this formula and put them higher, and DFT didn't calculate them, so one may still be lower.", "The magnetic order is undecided, since the lowest states are too close to rank with confidence.", "The ground state leaves out spin–orbit coupling, which is strong on Ru, and can change or remove the moments, and with them the order and any gap."]}, "run_times": {"this_property": ["r²SCAN relaxation in a fixed cell, 6 runs (24 atoms, 336 k-points, spin-polarised): from 2.0 min (3 steps) to 4.9 min (6 steps) on 16 vCPUs (AMD EPYC), summing to 19 min.", "r²SCAN finite-difference Γ-point phonons with their ground state, 3 runs (24 atoms, 336 k-points, spin-polarised): 1.9 to 2.1 h each on 16 vCPUs (AMD EPYC), summing to 6.0 h.", "Together these used 100 vCPU-hours."]}}